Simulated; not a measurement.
{"formula": "Pd7InBi2Te2", "space_group": "I4/mmm", "property": "Bader charges", "method": {"name": "r²SCAN, with Bader's analysis of the density", "program": "our DFT code", "known_error": "In our tests on over 100 crystals, our DFT code's and VASP's mean charges of an element differed by 0.01 e in the median, and by about 0.3 e at most, in perchlorates, where our DFT code's match a calculation with all the electrons."}, "notes": ["Sites are numbered by element in the order of the structure's list, and are given only where an element's atoms differ by 0.05 e or more.", "A Bader charge is not an oxidation state: in a salt it's usually smaller, and in an alloy it also counts how the atoms share the space.", "Our own script averages the atoms' charges, and gives any maximum of the density on a bond between two like atoms of a non-metal or metalloid to those atoms.", "Electrons between the atoms, as in an electride, count as an atom's unless the density has a maximum there.", "The values leave out spin–orbit coupling."], "structure": {"cell": {"a": 3.988, "c": 32.007}, "sites": [["Pd", "2a", 0, 0, 0], ["Pd", "4e", 0, 0, 0.2054], ["Pd", "8g", 0, 0.5, 0.0628], ["In", "2b", 0, 0, 0.5], ["Bi", "4e", 0, 0, 0.1203], ["Te", "4e", 0, 0, 0.2892]], "relaxed_in": "r²SCAN", "starting_structure": "a calculated one from the Alexandria database"}, "values": {"mean_charges_e": {"Pd": -0.27, "In": 0.83, "Bi": 0.48, "Te": 0.05}, "charges_of_unlike_sites_e": {"Pd1": -0.33, "Pd2": -0.16, "Pd3": -0.31}, "mean_basin_volumes_Å3": {"Pd": 18.2, "In": 14.6, "Bi": 28.3, "Te": 28.0}}, "ground_state": {"method": "r²SCAN", "program": "our DFT code", "energy_above_hull_meV_per_atom": 64, "magnetic_order": "none"}, "run_times": {"this_property": ["Our DFT code, r²SCAN single point with Bader charges (12 atoms, 324 k-points): 55 s on 4 vCPUs (Intel Xeon)."]}}